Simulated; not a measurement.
{"formula": "FrCdCl3", "space_group": "Pm-3m", "property": "electric field gradients and quadrupole couplings", "method": {"name": "r²SCAN+rVV10", "program": "dft", "known_error": "In our tests on 74 crystals, 83 quadrupole couplings of various elements lay typically 10% from the measured ones, and within 25% four times in five, though small ones can be far off."}, "notes": ["The gradients are for atoms at rest. Vzz is the tensor's principal value of largest size. A coupling is the size of eQVzz/h, for the isotope's tabulated quadrupole moment Q (Stone, IAEA, INDC(NDS)-0833, 2021).", "The values leave out spin–orbit coupling.", "The remaining notes are on the crystal's structure and ground state.", "Nearly all the compounds of Fr from which the hull is built are copies of like elements' compounds, so a missing competing phase is likelier than usual.", "The gap of a halide in r²SCAN+rVV10 is typically 25 to 35% too narrow, by our tests."], "values": {"sites": {"Fr": {"Vzz_1e21_V_per_m2": 0.0}, "Cd": {"Vzz_1e21_V_per_m2": 0.0}, "Cl": {"Vzz_1e21_V_per_m2": 12.9, "asymmetry": 0.0, "Vzz_axis": "along ⟨100⟩ (towards a neighbouring Cd)", "isotope": "35Cl", "quadrupole_coupling_size_MHz": 25.4, "highest_NQR_line_MHz": 12.7}}}, "structure": {"cell": {"a": 5.243}, "sites": [["Fr", "1a", 0, 0, 0], ["Cd", "1b", 0.5, 0.5, 0.5], ["Cl", "3c", 0, 0.5, 0.5]], "relaxed_in": "r²SCAN+rVV10", "starting_structure": "a guess, made by putting other elements into another crystal's structure, with its cell estimated from like compounds, by learned potentials and a fit to DFT's volumes"}, "ground_state": {"method": "r²SCAN+rVV10", "program": "dft", "energy_above_hull_meV_per_atom": 0, "magnetic_order": "none"}, "notes_on_the_results": {"notes": ["Among the atoms of Cl, Vzz lies along 3 different directions.", "By Löwdin's projections, Cl's p orbital along the axis of Vzz holds 1.81 electrons, and the two across it 1.96 each on average. These counts move charge from anions to cations, so they compare only between sites with like neighbours, and to about 0.03 electron. In our tests an imbalance of under 0.2 electron followed the gradient poorly."]}, "run_times": {"this_property": ["r²SCAN+rVV10 single point with electric field gradients (5 atoms, 256 k-points): 13 s on 4 vCPUs (Intel Xeon).", "r²SCAN+rVV10 single point (5 atoms, 256 k-points): 12 s on 4 vCPUs (Intel Xeon).", "Together these used 1.7 vCPU-minutes."]}}